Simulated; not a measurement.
{"formula": "Ti2AgC", "space_group": "P6_3/mmc", "property": "relaxed structure and formation energy", "method": {"name": "r²SCAN", "program": "dft", "known_error": "On alloys and other crystals with few anions or none in our tests, it missed measured formation enthalpies by 0.05 eV per atom and volumes by 1.5% on average. Its competing phases and elements may have used any of our builds. Put on one zero, their energies agreed within 0.13 meV per atom in nine of ten, but about one magnetic run in fifty ended in another state."}, "notes": ["A learned potential took the relaxation's first steps, and DFT finished it. No distortion of lower symmetry was looked for, except any that an order of spins or orbitals brings, so the crystal may be unstable against one.", "The hull is built from a list of measured and predicted phases of these elements, in the same method. Most of those were relaxed by a learned potential and then loosely by DFT, which in a few left the potential's cell as it was.", "In our tests the cohesive energies of 22 transition metals missed by 0.4 eV per atom on average, and a compound carries its elements' errors in proportion.", "The states at the Fermi level are averaged over about 0.1 eV.", "The formation energy is relative to ω-Ti (lower in r²SCAN than its usual form), fcc Ag and graphite.", "Our list of phases has no other structure of this formula, so none was compared."], "caution": "Some of these results are doubtful; see the notes after them.", "values": {"formation_energy_eV_per_atom": -0.524, "energy_above_hull_meV_per_atom": 55, "cohesive_energy_eV_per_atom": 5.49, "band_gap_eV": 0.0, "states_at_fermi_level_per_eV_per_atom": 0.62, "unenhanced_sommerfeld_coefficient_mJ_per_K2_per_mol_of_atoms": 1.46, "density_g_per_cm3": 6.34, "volume_Å3_per_atom": 14.11, "magnetic_order": "ferromagnetic", "kind_of_order_is_decided_in_this_method": false, "net_moment_μB_per_formula_unit": 0.55, "dimensions_of_bonding": 3, "is_polar": false, "nearest_neighbours_Å": {"Ti–C": 2.1, "Ti–Ag": 2.95}, "neighbours": {"Ti": "3 C at 2.10 Å, 9 Ti (3 at 2.90 and 6 at 3.04 Å) and 3 Ag at 2.95 Å", "Ag": "6 Ti at 2.95 Å and 6 Ag at 3.04 Å [anticuboctahedron]", "C": "6 Ti at 2.10 Å [CTi₆ octahedron]"}, "lowest_mixture_of_other_formulas": [{"formula": "Ti3C2", "space_group": "Fddd", "share_of_atoms": 0.625, "formation_energy_eV_per_atom": -0.903, "structure_is_from": "Alexandria"}, {"formula": "TiAg", "space_group": "P4/nmm", "share_of_atoms": 0.25, "formation_energy_eV_per_atom": -0.054, "structure_is_from": "the Materials Project"}, {"formula": "Ag", "share_of_atoms": 0.125}], "energy_above_that_mixture_meV_per_atom": 55}, "structure": {"cell": {"a": 3.042, "c": 14.092}, "sites": [["Ti", "4f", "1/3", "2/3", 0.582], ["Ag", "2c", "1/3", "2/3", 0.25], ["C", "2a", 0, 0, 0]], "relaxed_in": "r²SCAN", "before_relaxation": {"source": "a calculated one, made by putting other elements into a structure from the Materials Project or the Crystallography Open Database and relaxing it with the learned potential PET-OMat", "space_group": "P6_3/mmc", "cell": {"a": 3.066, "c": 14.058}, "sites": [["Ti", "4f", "1/3", "2/3", 0.582], ["Ag", "2c", "1/3", "2/3", 0.25], ["C", "2a", 0, 0, 0]]}}, "notes_on_the_results": {"notes": ["Through its 3 C, Ti shares edges with 3 Ti, and corners with 9 Ti (Ti–C–Ti 93 to 180°). That count leaves out Ag.", "The magnetic order is undecided, since a rougher run with opposed spins, which are slight within the atomic spheres, ended near or below parallel spins and wasn't followed up. DFT often gives a metal weak moments that the real one lacks, so this one's may not be real."]}, "run_times": {"relaxation_and_ground_state": ["The learned potential PET-MAD, first guess at the structure, which DFT may not use (8 atoms): 10 s on 4 vCPUs (AMD EPYC).", "r²SCAN single point, 9 runs (8 atoms): from 9 s (128 k-points, spin-polarised) to 52 s (432 k-points, spin-polarised, light settings) on 4 vCPUs (Intel Xeon), summing to 3.6 min.", "r²SCAN single point, 2 runs (16 atoms, 216 k-points, spin-polarised, light settings): 12 to 16 s each on 16 vCPUs (Intel Xeon).", "r²SCAN relaxation (8 atoms, 432 k-points, spin-polarised, 7 steps): 13 s on 16 vCPUs (Intel Xeon).", "r²SCAN relaxation (8 atoms, 432 k-points, 4 steps): 13 s on 4 vCPUs (Intel Xeon).", "r²SCAN single point with band energies (8 atoms, 1,024 k-points, bands at 174 k-points, spin-polarised): 14 s on 16 vCPUs (Intel Xeon).", "Together these used 31 vCPU-minutes."]}}